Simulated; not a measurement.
{"material": "amorphous Si₅₄Al₂₅B₁₄Ti₇ oxide", "nominal_atomic_percent": {"Al": 8.91, "B": 4.99, "O": 64.35, "Si": 19.25, "Ti": 2.5}, "how_its_cells_were_made": "The learned potential PET-MAD-S 1.6 cooled 6 melts of about 100 atoms (starting temperature 4200 to 4500 K) at 120 K/ps, with its pressure corrected to DFT's, to 45% of their starting temperature, and then to 300 K in a few ps. VASP, in r²SCAN+rVV10 without spin, then relaxed each glass's atoms and volume at 0 K. Springs kept the hot anions from pairing. So fast a quench leaves more disorder than a real glass has, and the composition may really crystallise or unmix.", "cell": "Number 4 of 6. One cell's values scatter about the glass's.", "atoms_in_the_cell": {"Al": 9, "B": 5, "O": 65, "Si": 19, "Ti": 3}, "structure": {"method": "A learned potential's quench, last relaxed in r²SCAN+rVV10 by our DFT code.", "cubic_cell_side_angstrom": 11.035, "positions_angstrom": {"Al": [[4.24, 5.75, 1.63], [6.69, 3.22, 5.69], [3.07, 5.36, 6.62], [6.96, 7.76, 1.46], [8.79, 0.47, 5.32], [2.0, 5.07, 3.92], [5.82, 3.45, 2.96], [0.88, 5.64, 1.57], [3.58, 10.11, 2.15]], "B": [[3.88, 2.75, 4.4], [4.01, 7.93, 0.46], [0.07, 3.05, 3.05], [6.58, 10.17, 6.28], [1.21, 7.43, 7.46]], "O": [[7.59, 9.35, 1.86], [0.52, 5.23, 4.85], [5.42, 9.36, 10.08], [10.9, 6.86, 2.22], [7.51, 7.2, 10.97], [10.91, 10.04, 10.22], [8.59, 0.42, 3.41], [9.44, 0.03, 1.05], [2.79, 6.35, 5.12], [3.44, 9.14, 0.68], [9.57, 3.68, 8.55], [4.77, 5.03, 6.87], [3.49, 1.95, 7.84], [3.68, 8.83, 5.14], [5.35, 5.17, 2.86], [5.03, 7.36, 1.22], [3.36, 7.09, 10.65], [1.09, 8.05, 8.89], [10.04, 1.53, 10.04], [8.64, 6.03, 8.81], [4.67, 4.77, 0.28], [3.3, 1.53, 4.22], [0.98, 2.55, 8.65], [5.64, 7.2, 4.57], [2.17, 10.7, 2.94], [0.76, 4.13, 2.58], [7.81, 10.72, 6.47], [5.28, 3.51, 9.01], [7.42, 6.7, 2.76], [6.24, 9.72, 5.05], [10.03, 1.43, 7.36], [7.26, 2.66, 2.46], [2.34, 6.51, 7.75], [10.02, 7.31, 4.75], [1.58, 8.37, 6.48], [5.29, 0.77, 9.29], [8.12, 2.18, 4.99], [1.33, 8.19, 3.88], [8.26, 10.66, 9.73], [6.07, 6.04, 9.03], [2.99, 4.73, 9.28], [9.33, 5.15, 6.28], [10.42, 10.98, 5.36], [1.45, 1.34, 6.39], [6.96, 4.72, 4.66], [9.75, 2.96, 2.9], [6.05, 2.11, 6.97], [2.2, 1.93, 1.76], [5.76, 10.08, 7.36], [4.13, 0.38, 0.94], [7.41, 8.29, 8.56], [7.24, 4.31, 7.36], [2.16, 3.91, 6.7], [3.5, 2.49, 10.6], [4.88, 9.33, 2.95], [5.29, 2.79, 4.55], [0.93, 5.67, 10.87], [10.02, 9.26, 2.97], [2.49, 10.29, 9.46], [0.05, 6.68, 7.15], [0.48, 10.35, 7.75], [3.22, 3.9, 4.28], [0.66, 1.99, 3.7], [2.58, 5.81, 2.28], [4.65, 2.75, 1.95]], "Si": [[8.89, 10.17, 2.28], [0.99, 9.68, 9.1], [8.81, 4.84, 7.75], [2.03, 2.49, 7.38], [5.82, 4.83, 8.03], [0.14, 0.45, 6.67], [2.33, 7.96, 5.13], [9.64, 0.01, 10.48], [3.64, 1.95, 1.08], [4.04, 3.94, 10.15], [7.43, 6.92, 9.42], [10.41, 2.31, 8.68], [5.12, 8.75, 4.42], [5.05, 1.92, 8.17], [2.02, 1.23, 3.24], [8.45, 2.13, 3.33], [6.46, 6.01, 3.82], [10.8, 7.9, 3.44], [10.55, 6.1, 5.72]], "Ti": [[4.11, 10.56, 10.23], [2.06, 6.32, 9.67], [6.77, 9.92, 8.91]]}}, "density": {"method": "The volume that VASP's r²SCAN+rVV10 gave after the learned potential's quench.", "known_error": "It was 4% from the measured density (root mean square) in 45 oxide glasses and dense films.", "g_per_cm3": 2.49}, "thermal_conductivity": {"method": "Calculated by the harmonic theory of Allen and Feldman, in r²SCAN+rVV10 without spin, by our plane-wave PAW DFT code. That relaxed the cell's atoms again at its volume, to 0.003 eV/Å, and found its force constants by perturbation theory, at 500 eV and Γ. They were interpolated to 4×4×4 wavevectors, with the long-ranged forces of the Born charges. A mode's diffusivity sums its couplings to the others by the heat flux, and we gave that sum's delta function a Gaussian's standard deviation of 1.5 meV, which is four spacings of the lower half of the modes. The modes have Bose–Einstein statistics, and the structure is frozen at every temperature. Anharmonicity, the long free paths of sound waves, any electrons' heat and a film's interfaces are left out.", "known_error": "It usually reads low, and it failed its check on films. For about 55 bulk oxide glasses at room temperature, it gave a median 0.8 of the measured value, and 0.65 to 1.1 for eight in ten. About a quarter of those were measured as diffusivities, which we multiplied by our own heat capacities. For 19 oxide and nitride films the median was 0.8 too, but that range was 0.5 to 1.6, and it predicted the changes between one laboratory's films no better than assuming none. In–Zn and In–Ga–Zn oxides read 0.45 to 0.75, and no oxide of Hf or Zr could be checked. Other temperatures are nearly unchecked, and the cold values can be much lower still, as Si₃N₄'s was at 100 K.", "at_300_k_w_per_m_k": 0.915, "along_x_y_and_z_at_300_k_w_per_m_k": [0.909, 0.943, 0.894], "by_temperature_w_per_m_k": {"100 K": 0.456, "150 K": 0.633, "200 K": 0.758, "250 K": 0.848, "300 K": 0.915, "400 K": 1.01, "500 K": 1.06, "600 K": 1.1}}, "dielectric_response": {"method": "Perturbation theory in r²SCAN+rVV10 by our DFT code, on a shifted 2×2×2 mesh, with the ions' part from the harmonic modes at Γ. One soft mode can dominate that part in a cell.", "known_error": "These weren't themselves checked against measurements. In 356 oxide cells both constants were a median 2% above those of a method in VASP, whose static constant erred by about 25% against measured oxides. That one was 1.6 to 1.8 times too high for five of nine films with much La or Zr, and only 0.4 to 0.6 of the four highest measured constants, those of Nb₂O₅, SrTa₂O₆, LaLuO₃ and a bismuth borate.", "electronic_dielectric_constant": 2.48, "static_dielectric_constant": 5.79, "mean_born_charges_e": {"Al": 2.82, "B": 2.31, "O": -1.71, "Si": 3.29, "Ti": 3.91}}, "run_times": ["r²SCAN+rVV10 relaxation, perturbation theory with a field and Allen–Feldman sums in our DFT code (101 atoms): 398 s on 16 vCPUs (AMD EPYC)."]}